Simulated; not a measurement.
{"formula": "Ir2SnSi2", "space_group": "I4/mmm", "property": "Mössbauer parameters", "of": {"nucleus": "119Sn"}, "method": {"name": "r²SCAN", "program": "dft", "known_error": "In our tests its isomer shifts missed 27 measured ones by 0.12 mm/s on average, and its splittings were typically a quarter off, and too large for tin(II)."}, "notes": ["The parameters are for atoms at rest. Velocities are for the γ ray of 23.87 keV. The splitting has the sign of eQVzz, for the excited level's tabulated quadrupole moment Q of −132 mb (Stone, IAEA, INDC(NDS)-0833, 2021).", "The isomer shift is against CaSnO₃ or SnO₂, from the density at the nucleus by a straight line that is fitted to the measured shifts of 27 sites. How well it ranks similar crystals hasn't been tested.", "Spin–orbit coupling is left out, which can move the gradients at and beside Ir and Sn. In our tests it moved some heavy elements' by next to nothing, and Bi's in Bi₂Se₃ by over half.", "The remaining notes are on the crystal's structure and ground state.", "r²SCAN puts grey tin, the reference for Sn, about 0.1 eV per atom too far below white tin, the metal (against the real difference in Mehl et al., arXiv:2010.07168). So a metal's formation energy can be about 0.1 eV too high for each Sn atom, as our fit to measured intermetallics also finds, with a wide scatter. That changes its energy above the hull only where elemental Sn is a competing phase."], "structure": {"cell": {"a": 3.717, "c": 11.832}, "sites": [["Ir", "4e", 0, 0, 0.3745], ["Sn", "2a", 0, 0, 0], ["Si", "4d", 0, 0.5, 0.25]], "relaxed_in": "r²SCAN", "starting_structure": "a calculated one from the Alexandria database"}, "values": {"sites": {"Sn": {"isomer_shift_mm_per_s": 2.23, "quadrupole_splitting_mm_per_s": -0.62, "Vzz_1e21_V_per_m2": 7.42, "asymmetry": 0, "Vzz_axis": "along c"}}}, "ground_state": {"method": "r²SCAN", "program": "dft", "energy_above_hull_meV_per_atom": 124, "magnetic_order": "none"}, "notes_on_the_results": {"notes": ["By Löwdin's projections, Sn's valence shell holds 1.63 s and 2.62 p electrons, of which the p orbital along the axis of Vzz holds 0.79 electrons, and the two across it 0.92 each on average. These counts move charge from anions to cations, so they compare only between sites with like neighbours, and to about 0.03 electron. In our tests an imbalance of under 0.2 electron followed the gradient poorly. In a few test crystals an s electron was worth about +3.6 mm/s of shift, and a p electron −0.4."]}, "run_times": {"this_property": ["r²SCAN single point with electric field gradients (5 atoms, 6,561 k-points): 8 s on 16 vCPUs (AMD EPYC).", "r²SCAN single point with electric field gradients (5 atoms, 2,304 k-points): 26 s on 4 vCPUs (Intel Xeon).", "r²SCAN single point (5 atoms, 1,125 k-points): 15 s on 4 vCPUs (Intel Xeon).", "Together these used 4.9 vCPU-minutes."]}}